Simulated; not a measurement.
{"material": "amorphous Si₇₁Y₁₃Al₉Ti₇ oxynitride with 5% N", "family": "silicate, aluminate and oxynitride glasses", "design": {"Al": 9, "Mg": 0, "Sr": 0, "La": 0, "Y": 13, "Sc": 0, "Ta": 0, "Ti": 7, "nitrogen": 5}, "nominal_atomic_percent": {"Si": 24.97, "Y": 4.57, "Al": 3.17, "Ti": 2.46, "O": 61.59, "N": 3.24}, "method": "A learned potential (a NEP fitted to r²SCAN) cooled 16 melts of about 401 atoms from 3923 K at 7 K/ps in LAMMPS. Anions were kept from pairing in the melts, and any percentage of N in the name is of the anions. The densities and neighbours are the potential's, at 300 K, over the 16 that stayed amorphous. The mean coordination counts the anions around a cation, which lie within 2.4 Å of Al, 2.1 Å of Si, 2.55 Å of Ti and 3 Å of Y, or 0.1 Å more for nitrogen. The neighbours are counted in the same way. The rest are means over small cells, which the potential quenched faster. r²SCAN in the DFT code relaxed the atoms without spin, in a cell whose volume the potential had set, and HSE06 was run on the result. A gap lies between a cell's highest filled and lowest empty levels at Γ, so tail and defect states count. The formation energy is from the elements' crystals and O₂ and N₂ molecules, with no correction. The quench is many orders of magnitude faster than any real melt's, and the glass has no hydrogen or pores, so a deposited film may be denser or lighter. This composition may crystallise, unmix or lose nitrogen when it is really melted.", "check_against_measurements": {"summary": "This method's density was compared with 56 measurements on bulk silicate, aluminate and oxynitride glasses, of which 23 were new after the potential's last refit. It was 4% low on average and 11% low at worst, in the only glass with Ta, and a change between two glasses was off by 3.7% (root mean square). Only one glass had Ti, and every one with nitrogen also had Mg, Sr, Sc, Y or La. The number density is the same quantity over the known mean mass, so it has the same errors. No deposited film was compared, and nor was any gap, formation energy or coordination number.", "properties": {"density": {"bar": "met", "least_change_taken_as_resolved": "8%"}, "number density": {"bar": "met", "least_change_taken_as_resolved": "8%"}}}, "density_g_per_cm3": {"mean": 2.702, "standard_error": 0.013}, "atoms_per_nm3": {"mean": 69.498, "standard_error": 0.355}, "mean_coordination": {"mean": 4.35, "standard_error": 0.01}, "formation_energy_ev_per_atom": {"mean": -2.927, "standard_error": 0.012}, "r2scan_gap_ev": {"mean": 3.173, "standard_error": 0.355}, "hse06_gap_ev": {"mean": 4.416, "standard_error": 0.37}, "each_glass_density_g_per_cm3": [2.729, 2.75, 2.773, 2.671, 2.615, 2.687, 2.621, 2.704, 2.591, 2.732, 2.723, 2.697, 2.7, 2.761, 2.742, 2.74], "neighbours": {"Al": {"O": {"number": 3.941, "distance_angstrom": 1.784}, "N": {"number": 0.197, "distance_angstrom": 1.9}}, "Si": {"O": {"number": 3.714, "distance_angstrom": 1.631}, "N": {"number": 0.289, "distance_angstrom": 1.716}}, "Ti": {"O": {"number": 4.222, "distance_angstrom": 1.917}, "N": {"number": 0.424, "distance_angstrom": 1.979}}, "Y": {"O": {"number": 5.98, "distance_angstrom": 2.376}, "N": {"number": 0.256, "distance_angstrom": 2.442}}}, "small_cells": {"asked": 6, "relaxed": 6, "with_hse06": 6, "whose_relaxation_ended_early": 0, "with_crystalline_order": 0}, "run_times": ["a learned potential's quench at 7 K/ps in LAMMPS, 4 melts to a run, 4 runs (401 atoms): 5,648 to 5,798 s each on 4 vCPUs (AMD EPYC).", "a learned potential's quench of 6 small cells in LAMMPS (82 atoms): 468 s on 4 vCPUs (AMD EPYC).", "r²SCAN relaxation, 6 runs (80 to 82 atoms): 29 to 107 s each on 16 vCPUs (AMD EPYC).", "r²SCAN single point, 6 runs (80 to 82 atoms): 7 to 15 s each on 16 vCPUs (AMD EPYC).", "HSE06 single point, 6 runs (80 to 82 atoms): 13 to 25 s each on 16 vCPUs (AMD EPYC)."]}